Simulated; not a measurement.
{"formula": "Zn2(BO3)(OH)", "space_group": "P2_1", "property": "Pockels effect", "method": {"name": "r²SCAN perturbation theory for χ⁽²⁾, the Raman tensors, the Born charges and the vibrations at Γ, in a clamped cell at 0 K and at low optical frequency", "program": "The DFT code, with our own scripts for combining those by Veithen, Gonze and Ghosez's formula", "known_error": "In our tests on ten bulk crystals with gaps over 1.5 eV in r²SCAN, a main entry was typically 16% from the measured one and 0.6 to 1.3 times it, but three or four times off against films of AlN and GaN, and other entries were rougher."}, "notes": ["r is in Voigt's notation, with x along a, y along b and z normal to both. Symmetry gives the entries that aren't listed, and all change sign in the inverted crystal.", "Each largest value is over all polarisations of the light and directions of the field. The field's sense, which isn't given, is the one that makes r positive, and its parts' signs follow that.", "A field E changes the refractive index n by −n³rE/2.", "The groups that contain hydrogen are held in one orientation here. In a real crystal such groups often turn or are disordered, which can average their share of the effect away.", "A direction in square brackets is a lattice vector's.", "The electrons' and the ions' parts are given for the six largest entries only.", "r²SCAN can make the gap of an oxide of Zn far too narrow and the electrons' response too large, as in our tests it made ZnO's d₃₃ three times what Zu et al. (arXiv:2304.14532) measured.", "The remaining notes are on the crystal's structure and ground state.", "The gap in r²SCAN is typically 20 to 30% too narrow, by our tests."], "structure": {"cell": {"a": 5.668, "b": 4.922, "c": 6.808, "beta": 98.31}, "sites": [["Zn", "2a", 0.0572, 0, 0.1454], ["Zn", "2a", 0.4273, 0.5171, 0.6277], ["H", "2a", 0.0208, 0.6783, 0.5345], ["B", "2a", 0.3268, 0.5021, 0.2078], ["O", "2a", 0.0822, 0.5174, 0.6089], ["O", "2a", 0.1553, 0.6375, 0.0816], ["O", "2a", 0.3456, 0.2243, 0.1922], ["O", "2a", 0.4719, 0.6376, 0.3549]], "relaxed_in": "r²SCAN", "starting_structure": "a calculated one from the Open Quantum Materials Database"}, "values": {"largest_r_pm_per_V": 1.63, "largest_n3r_pm_per_V": 7.78, "largest_n3r_over_the_permittivity_along_the_field_pm_per_V": 1.37, "of_the_largest_r": {"light_polarised": "along [111]", "field": "at θ = 56° from z and φ = 73° from x", "electrons_part_pm_per_V": 0.73, "ions_part_pm_per_V": 0.89, "clamped_permittivity_along_the_field": 5.68, "vibrations_that_give_most": [{"frequency_cm-1": 208, "part_pm_per_V": 0.71, "kinetic_energy": "72% on O and 21% on Zn"}, {"frequency_cm-1": 385, "part_pm_per_V": -0.27, "kinetic_energy": "67% on O and 25% on Zn"}]}, "r_pm_per_V": {"r32": -1.16, "r12": -0.97, "r43": -0.86, "r63": -0.59, "r22": -0.57, "r52": -0.47, "r41": -0.44, "r61": -0.13}, "electrons_parts_pm_per_V": {"r32": -0.42, "r12": -0.15, "r43": -0.42, "r63": -0.37, "r22": 0.13, "r52": -0.38}, "ions_parts_pm_per_V": {"r32": -0.74, "r12": -0.83, "r43": -0.44, "r63": -0.22, "r22": -0.7, "r52": -0.09}, "refractive_indices_for_light_polarised": {"at θ = 50° from z and φ = 180° from x": 1.574, "along b": 1.682, "at θ = 40° from z and φ = 0° from x": 1.687}}, "ground_state": {"method": "r²SCAN", "program": "dft", "energy_above_hull_meV_per_atom": 9, "magnetic_order": "none"}, "notes_on_the_results": {"notes": ["The electrons' response keeps r²SCAN's own gap, which is about 3.6 eV on its k-mesh, though a mesh can miss the band edges. The cell is clamped, as above its acoustic resonances, so the part that a piezoelectric strain adds is left out.", "The product n³r is largest for about the same light and field as r.", "The ratio of n³r to the clamped permittivity along the field is largest for about the same light and field as r."]}, "run_times": {"this_property": ["r²SCAN DFPT Raman tensors and χ⁽²⁾ with their ground state (16 atoms, 36 k-points, 80-point k-mesh for the density and further k-points of its own for the field's response): 7 s on one H100 GPU.", "r²SCAN DFPT Γ-point phonons, permittivity and Born charges with their ground state (16 atoms, 48 k-points, further k-points of its own for the field's response): 36 s on 16 vCPUs (AMD EPYC).", "Together these used 9.6 vCPU-minutes and 7 s of an H100."]}}